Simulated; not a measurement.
{"formula": "In7AlAs8", "space_group": "F-43m", "property": "phonon-limited carrier mobility", "of": {"carriers": "electrons"}, "method": {"name": "An attempt at the Boltzmann equation with all phonons and electron–phonon matrix elements in PBEsol at the structure given", "program": "ABINIT 10.8.3"}, "caution": "Some of these results are doubtful; see the notes after them.", "values": {"drift_mobility_300K_cm2_per_V_s": null}, "structure": {"cell": {"a": 12.055}, "sites": [["In", "4a", 0, 0, 0], ["In", "24g", 0.0007, 0.25, 0.25], ["Al", "4b", 0.5, 0.5, 0.5], ["As", "16e", 0.3804, 0.3804, 0.3804], ["As", "16e", 0.875, 0.875, 0.875]], "relaxed_in": "r²SCAN+rVV10", "starting_structure": "an ordered model of a disordered alloy, made by putting other elements into a structure from the Materials Project or the Crystallography Open Database and relaxing it with the learned potential PET-OMat"}, "ground_state": {"method": "r²SCAN+rVV10", "program": "our DFT code", "energy_above_hull_meV_per_atom": 8, "magnetic_order": "none"}, "notes_on_the_results": {"notes": ["No value is given, since we calculate the scattering in PBEsol, in which this crystal's valence and conduction bands overlap or lie under 0.1 eV apart, or else meet once spin–orbit coupling is added.", "The remaining notes are on the crystal's structure and ground state.", "In r²SCAN+rVV10, a gap as narrow as this crystal's is often half the real one, or less."], "on_the_method": {"known_error": "It leaves out defects, dopants, polarons and two-phonon scattering, and our tests, in which ten mobilities came out 0.7 to 3.2 times those measured, had no run that failed a check, as this one did."}}, "run_times": {"this_property": ["ABINIT, PBEsol search for band valleys with its ground state (16 atoms): 9.1 min on 32 vCPUs (AMD EPYC)."]}}